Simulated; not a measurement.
{"formula": "RbCl", "space_group": "Fm-3m", "property": "the elastic constants, and the bulk, shear and Young's moduli", "method": {"name": "small strains, starting from the crystal as relaxed in optB88-vdW", "program": "VASP 6.6.1", "run_in": "optB88-vdW", "as_run": ["VASP strained the relaxed crystal, in optB88-vdW."], "in_general": "The cell is strained slightly along each independent direction, its atoms are relaxed, and the elastic constants are read from the stresses, in the ground state's own method and magnetic order. The moduli are Hill's means for a dense polycrystal at 0 K. They say how a perfect crystal gives at first, and nothing of when it yields or breaks. Our DFT code, VASP or ABINIT gives the forces and stresses, and our own scripts fit the constants to them. Outside our DFT code they also relax the atoms, and they correct VASP's stress for its cutoff."}, "notes": ["VASP strained the relaxed crystal, in optB88-vdW."], "caution": "Some of these results are doubtful; see the notes after them.", "values": {"bulk_modulus_in_GPa": 18, "shear_modulus_in_GPa": 9, "Young's_modulus_in_GPa": 22}, "structure": {"cell": {"a": 6.557}, "sites": [["Rb", "4a", 0, 0, 0], ["Cl", "4b", 0.5, 0.5, 0.5]], "relaxed_in": "optB88-vdW", "starting_structure": "a measured one from the Crystallography Open Database"}, "notes_on_the_results": {"notes": ["Elastic constants in GPa (atoms relaxed under strains of about 1%): C₁₁ = 46.2, C₁₂ = 4.4, C₄₄ = 4.3.", "A polycrystal, by Hill's mean: bulk modulus 18.3 GPa, shear modulus 8.6 GPa, Young's modulus 22.4 GPa, Poisson's ratio 0.30. The crystal is so anisotropic that the mean is only a rough guide, since Reuss's and Voigt's bounds put the shear modulus between 6.3 and 11.0 GPa."]}, "run_times": {"this_calculation": ["The learned potential PET-OMat, finite-difference Hessian to precondition DFT's relaxation, 2 runs (2 atoms): 1 s each on 4 vCPUs (AMD EPYC).", "VASP, optB88-vdW relaxation in a fixed cell for the elastic constants, 2 runs (2 atoms, 7×7×7 k-mesh, 1 step): 21 to 22 s each on 16 vCPUs (Intel Xeon).", "Together these used 12 vCPU-minutes."]}}